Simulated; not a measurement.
{"film": "amorphous HfSiO₄", "gas": "Ne", "method": "Plane-wave PAW DFT in VASP 6.6.1, at Γ, in fixed periodic cells with one neutral molecule or atom of the gas. The learned potential PET-MAD-S 1.6, with D3, proposed the sites and paths, and chose the optimiser's steps. Any structure here was then relaxed on r²SCAN+rVV10's own forces, with a cutoff of 400 eV and VASP's standard PAW datasets for most non-metals. Those settings also gave the vibrations, and leave multiple bonds such as N₂'s about 1% too long. Energies are single points at those structures, with more accurate datasets and a cutoff of 600 eV, in r²SCAN+rVV10, rev-vdW-DF2, PBE0-D3(BJ) and r²SCAN. The last lacks long-range dispersion, and any of them may prefer another site or path than the first's. Spin is assumed to be absent. Energies have no zero-point or thermal term, unless they say so.", "cells": "The film is modelled by 6 periodic cells, with no surface, which were chosen from 8 for a low energy, a wide gap and few dangling bonds. First the learned potential PET-MAD-S 1.6 quenched them from the melt at a median of about 70 K/ps, with springs to keep hot anions from pairing. r²SCAN, in an earlier build of our DFT code, then aged each by keeping whichever of over 100 local disturbances lowered it, and r²SCAN+rVV10 relaxed it to zero stress. This case tried 5 of them, with their atoms relaxed again in VASP.", "check_against_measurements": "This case has no verdict of its own. r²SCAN+rVV10's medians, with zero-point energy, were compared with measurements by marks that were set beforehand. For He, Ne, H₂, O₂, Ar and N₂ in plain, melt-quenched amorphous SiO₂ they're 0.07 eV from silica glass's heats of solution on average, and five bind too strongly. That passes the mark of 0.1 eV, but is 64% of their mean size, so it shows little more than that they're small. SiO₂ of ordinary density that was built by bond switching does the same.", "known_errors": "These are in r²SCAN+rVV10, with percentages of the values' mean size. A case's cells scatter by 0.12 eV (33%) on average, as a standard deviation, so a median of five is itself rough. In cells of 22 films, nearly all of light elements, eight k-points, relaxing at the final settings, or single points in a second code (our DFT code) each moved the value by at most 0.006 eV (under 2%) on average, as did eight copies of the cell with one molecule, in the learned potential. A harder search from another seed found a site more than 0.05 eV lower in 1 of 30 cells, by 0.38 eV (57% of that one).", "film_alone": {"atoms_in_a_cell": {"Hf": 18, "O": 72, "Si": 18}, "density_g_per_cm3": 5.44, "median_gap_at_Γ_eV": {"r²SCAN+rVV10": 4.67, "rev-vdW-DF2": 4.16, "PBE0-D3(BJ)": 6.6, "r²SCAN": 4.69}}, "definitions": "A cell's energy of solution is that of moving one molecule or atom from the vacuum to the lowest site found in that cell, and is negative where it binds. The gas has to stay whole, with no new covalent bond, though it may bind to a metal's ion, and H₂O, NH₃, HF and H₂ to any cation. The potential relaxed it from dozens of starts in each cell, and r²SCAN+rVV10 from the lowest few of those. A real film also has rare sites that cells so small lack, which could hold the first of a gas more tightly. The gas's vibrations are harmonic, with the film held. One whose force constant is negative or under 0.05 eV/Å² is listed as soft, and is raised to that wherever it's used. The film's strain energy is that of its atoms as they stand, with the gas taken away, minus the relaxed film's. Two of the film's atoms count as bonded up to 0.33 Å beyond their covalent radii's sum, but not a metal to a metal, Si or Ge, nor two cations that only share an edge. A bond is listed as broken or made only if their distance also changes by more than 0.5 Å.", "cells_with_a_value": 5, "median_energy_of_solution_eV": {"r²SCAN+rVV10": -0.16, "rev-vdW-DF2": -0.12, "PBE0-D3(BJ)": -0.11, "r²SCAN": -0.07}, "methods_with_dispersion_agree": {"on_the_sign": true, "spread_eV": 0.05, "as_a_percent_of_r²SCAN+rVV10's": 31}, "r²SCAN+rVV10's_median_with_the_gas's_zero-point_energy_eV": -0.15, "by_cell": {"cell 1": {"energy_above_the_free_gas_eV": {"r²SCAN+rVV10": -0.14, "rev-vdW-DF2": -0.05, "PBE0-D3(BJ)": -0.04, "r²SCAN": -0.02}, "r²SCAN+rVV10": {"zero-point_energy_above_the_free_gas's_eV": 0.02, "gas's_wavenumbers_per_cm": [40, 70, 130], "nearest_contacts_Å": "Ne···O 2.73, Ne···O 2.78, Ne···O 2.86, Ne···O 3.02, Ne···O 3.02, Ne···O 3.18", "gas's_Bader_charge": -0.02, "from_its_centre_to_the_untouched_film's_nearest_atom_Å": 2.7, "film's_largest_move_Å": "O 0.03", "film's_strain_energy_eV": 0.0, "film's_bonds_changed": "none", "film's_atoms_within_4_Å_of_that_centre": "O -0.14 -0.58 -2.66; O 0.18 1.94 1.98; O -1.96 -1.10 1.77; O 2.64 0.12 1.46; O 1.84 -1.76 -1.64; O 0.67 -0.85 2.99; O 2.74 1.53 -0.76; O -1.42 2.98 0.01; Si -1.18 2.72 1.58; O 2.00 -2.67 0.98; Si 1.12 -1.52 -3.07; O -2.09 1.25 -2.69; Si 2.18 -0.29 2.96; Si 2.16 -2.95 -0.61; Si 3.38 1.35 0.73; Si -1.42 -0.01 -3.43; O -2.79 -2.46 -0.42; O -2.47 2.01 2.24; Si -2.80 -2.42 1.22; Hf -0.88 -1.96 3.36"}}, "cell 2": {"energy_above_the_free_gas_eV": {"r²SCAN+rVV10": -0.15, "rev-vdW-DF2": -0.04, "PBE0-D3(BJ)": -0.04, "r²SCAN": -0.03}, "r²SCAN+rVV10": {"zero-point_energy_above_the_free_gas's_eV": 0.02, "gas's_wavenumbers_per_cm": [40, 100, 120], "nearest_contacts_Å": "Ne···O 2.75, Ne···O 2.78, Ne···O 2.86, Ne···O 3.05, Ne···Hf 3.11, Ne···O 3.12", "gas's_Bader_charge": -0.02, "from_its_centre_to_the_untouched_film's_nearest_atom_Å": 2.74, "film's_largest_move_Å": "O 0.02", "film's_strain_energy_eV": 0.0, "film's_bonds_changed": "none", "film's_atoms_within_4_Å_of_that_centre": "O -1.53 0.59 -2.21; O -0.45 0.41 2.71; O 1.54 -2.38 -0.39; O 3.00 -0.23 -0.45; Hf -2.35 1.01 1.78; O -1.19 2.56 1.32; O -2.31 -1.07 1.91; O 2.28 2.14 -1.19; O 1.81 0.04 -2.86; Si 2.80 0.69 -1.78; O -3.34 0.79 0.13; Si 3.05 -1.80 -0.12; Hf -3.31 -0.10 -1.59; O -0.68 -3.55 0.75; O -3.04 -2.04 -0.84; Si 0.81 -3.71 0.13; Hf -2.65 -2.85 0.90"}}, "cell 3": {"energy_above_the_free_gas_eV": {"r²SCAN+rVV10": -0.18, "rev-vdW-DF2": -0.12, "PBE0-D3(BJ)": -0.11, "r²SCAN": -0.07}, "r²SCAN+rVV10": {"zero-point_energy_above_the_free_gas's_eV": 0.01, "gas's_wavenumbers_per_cm": ["soft", 60, 60], "nearest_contacts_Å": "Ne···O 3.05, Ne···O 3.10, Ne···O 3.12, Ne···O 3.13, Ne···O 3.14, Ne···O 3.32", "gas's_Bader_charge": -0.02, "from_its_centre_to_the_untouched_film's_nearest_atom_Å": 3.04, "film's_largest_move_Å": "O 0.02", "film's_strain_energy_eV": 0.0, "film's_bonds_changed": "none", "film's_atoms_within_4_Å_of_that_centre": "O 2.72 1.26 0.53; O 0.29 0.42 -3.06; O -1.13 -1.02 2.73; O -1.74 1.69 1.97; O -0.23 -2.89 -1.22; O -2.64 -1.89 0.67; Si -1.77 -2.27 1.96; Si -1.34 3.03 1.20; O 0.22 3.39 1.00; O -0.55 -3.21 1.42; O 1.51 1.82 2.68; O 1.78 -0.80 3.12; O 0.38 2.93 -2.23; O 2.13 -1.42 -2.85; Si 3.72 1.00 -0.72; Hf -3.56 -1.38 -0.94; Si 0.87 -0.93 -3.74; O -3.81 0.59 -0.86; O 3.79 -0.67 -0.90; Si -0.22 -3.95 0.00; Si -0.07 1.96 -3.45; O -2.45 -2.06 -2.38"}}, "cell 4": {"energy_above_the_free_gas_eV": {"r²SCAN+rVV10": -0.16, "rev-vdW-DF2": -0.12, "PBE0-D3(BJ)": -0.11, "r²SCAN": -0.07}, "r²SCAN+rVV10": {"zero-point_energy_above_the_free_gas's_eV": 0.01, "gas's_wavenumbers_per_cm": ["soft", 40, 50], "nearest_contacts_Å": "Ne···O 3.21, Ne···O 3.25, Ne···O 3.31, Ne···O 3.38, Ne···O 3.43, Ne···O 3.62", "gas's_Bader_charge": -0.01, "from_its_centre_to_the_untouched_film's_nearest_atom_Å": 3.21, "film's_largest_move_Å": "O 0.01", "film's_strain_energy_eV": 0.0, "film's_bonds_changed": "none", "film's_atoms_within_4_Å_of_that_centre": "O 0.86 3.09 0.12; O -1.25 1.05 -2.81; O 3.18 0.76 -0.49; O -3.10 0.54 -1.23; O -1.30 -2.36 -2.11; O 0.09 -2.69 2.41; Hf -2.31 -0.77 -2.73; O 1.36 0.67 -3.35; O -1.52 3.12 1.26; O -3.46 -1.42 0.51; Si 0.13 1.71 -3.40; O 3.06 -2.10 1.14; O 0.59 2.99 -2.49; Si -3.97 0.06 0.08; O 1.30 -0.73 3.68"}}, "cell 5": {"energy_above_the_free_gas_eV": {"r²SCAN+rVV10": -0.17, "rev-vdW-DF2": -0.12, "PBE0-D3(BJ)": -0.11, "r²SCAN": -0.08}, "r²SCAN+rVV10": {"zero-point_energy_above_the_free_gas's_eV": 0.01, "gas's_wavenumbers_per_cm": [30, 50, 60], "nearest_contacts_Å": "Ne···O 3.09, Ne···O 3.17, Ne···Hf 3.21, Ne···O 3.29, Ne···O 3.30, Ne···O 3.31", "gas's_Bader_charge": -0.02, "from_its_centre_to_the_untouched_film's_nearest_atom_Å": 3.07, "film's_largest_move_Å": "O 0.02", "film's_strain_energy_eV": 0.0, "film's_bonds_changed": "none", "film's_atoms_within_4_Å_of_that_centre": "O -0.51 1.12 -2.84; O -0.86 -3.01 0.50; Hf -1.85 -0.27 -2.61; O -2.97 -1.11 -0.90; O 1.93 1.48 -2.23; O -0.91 -2.13 -2.36; O -2.52 0.15 2.21; O 1.96 2.87 0.55; Si 0.63 -3.65 0.61; Hf -2.14 -3.01 -0.96; Si 0.90 1.51 -3.47; O 1.51 -3.11 1.82; O 3.10 1.11 2.17"}}}, "run_times": ["r²SCAN+rVV10 relaxation and vibrations of the free gas, in VASP (1 atoms): 50 s on 16 vCPUs (AMD EPYC).", "single points in r²SCAN+rVV10, then rev-vdW-DF2, then r²SCAN, then PBE0-D3(BJ), in VASP, 16 runs (1 to 109 atoms): 209 to 3,168 s each on 16 vCPUs (AMD EPYC, Intel Xeon).", "r²SCAN+rVV10 relaxation of the film alone, in VASP, 9 runs (108 atoms): 326 to 947 s each on 16 vCPUs (AMD EPYC).", "the search for sites and paths with the learned potential PET-MAD-S 1.6, 5 runs (109 atoms): 885 to 2,315 s each on 16 vCPUs (AMD EPYC).", "r²SCAN+rVV10 relaxation of the gas at a site, in VASP, 18 runs (109 atoms): 213 to 698 s each on 16 vCPUs (AMD EPYC, Intel Xeon).", "r²SCAN+rVV10 search for the saddle at a top, in VASP, 15 runs (109 atoms): 461 to 1,426 s each on 16 vCPUs (AMD EPYC, Intel Xeon).", "r²SCAN+rVV10 relaxations from both sides of the highest top, in VASP, 5 runs (109 atoms): 1,294 to 3,532 s each on 16 vCPUs (AMD EPYC, Intel Xeon).", "single points in r²SCAN+rVV10, in VASP, 10 runs (108 atoms): 308 to 852 s each on 16 vCPUs (AMD EPYC, Intel Xeon).", "r²SCAN+rVV10 vibrations of the gas in the held film, in VASP, 10 runs (109 atoms): 559 to 823 s each on 16 vCPUs (AMD EPYC, Intel Xeon)."]}